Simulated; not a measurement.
{"formula": "Rb2Zn3F8", "space_group": "C2/m", "property": "electric field gradients and quadrupole couplings", "method": {"name": "r²SCAN", "program": "dft", "known_error": "In our tests on 74 crystals, 83 quadrupole couplings of various elements lay typically 10% from the measured ones, and within 25% four times in five, though small ones can be far off."}, "notes": ["The gradients are for atoms at rest. Vzz is the tensor's principal value of largest size. A coupling is the size of eQVzz/h, for the isotope's tabulated quadrupole moment Q (Stone, IAEA, INDC(NDS)-0833, 2021). A site's number counts its element's sites in the structure's order.", "The remaining notes are on the crystal's structure and ground state.", "The gap of a halide in r²SCAN is typically 25 to 35% too narrow, by our tests."], "caution": "Some of these results are doubtful; see the notes after them.", "structure": {"cell": {"a": 13.019, "b": 6.348, "c": 5.39, "beta": 108.61}, "sites": [["Rb", "4i", 0.2744, 0, 0.8271], ["Zn", "2a", 0, 0, 0], ["Zn", "4h", 0, 0.2591, 0.5], ["F", "4i", 0.0869, 0, 0.399], ["F", "4i", 0.4017, 0, 0.5201], ["F", "8j", 0.0852, 0.2168, 0.8765]], "relaxed_in": "r²SCAN", "starting_structure": "a calculated one from the Alexandria database"}, "values": {"sites": {"Rb": {"Vzz_1e21_V_per_m2": -7.56, "asymmetry": 0.44, "isotope": "87Rb", "quadrupole_coupling_size_MHz": 24.4, "highest_NQR_line_MHz": 12.6}, "Zn1": {"Vzz_1e21_V_per_m2": 4.28, "asymmetry": 0.52, "Vzz_axis": "at 78° to its shortest bond (to F)", "isotope": "67Zn", "quadrupole_coupling_size_MHz": 12.6, "highest_NQR_line_MHz": 3.61}, "Zn2": {"Vzz_1e21_V_per_m2": 3.51, "asymmetry": 0.7, "Vzz_axis": "at 85° to its shortest bond (to F)", "isotope": "67Zn", "quadrupole_coupling_size_MHz": 10.4, "highest_NQR_line_MHz": 2.88}, "F1": {"Vzz_1e21_V_per_m2": -2.89, "asymmetry": 0.18}, "F2": {"Vzz_1e21_V_per_m2": -6.03, "asymmetry": 0.83}, "F3": {"Vzz_1e21_V_per_m2": -6.1, "asymmetry": 0.82}}}, "ground_state": {"method": "r²SCAN", "program": "dft", "energy_above_hull_meV_per_atom": 49, "magnetic_order": "none"}, "notes_on_the_results": {"notes": ["Where the asymmetry is near 1, Vzz's sign and axis say little."]}, "run_times": {"this_property": ["r²SCAN single point with electric field gradients (13 atoms, 192 k-points): 22 s on 4 vCPUs (Intel Xeon)."]}}